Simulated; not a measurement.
{"formula": "Hf3Fe2", "space_group": "P4/mmm", "property": "orbital make-up of the electronic states", "method": {"name": "r²SCAN, with Löwdin's projections of the states", "program": "our DFT code", "known_error": "In our tests on 61 crystals, our DFT code and VASP agreed within 0.05 eV on a centre and 1 point on a share nine times in ten, but another choice of orbitals often changes a share by 10 to 60% of itself, and typically moves a centre by 0.1 eV, or by 0.3 for an early metal's d and 0.7 for a metal's p."}, "notes": ["Our DFT code projects the states on free atoms' orbitals, made orthogonal by Löwdin's method, and our own script averages over energy, so counts and shares are approximate.", "A shell's centre is the mean energy of the middle 80% of its filled states, over all its element's atoms, and its marks are the means around their 10% and 90% points. Its count includes its share of the bonds, so a formally empty shell has one too.", "Energies are from the Fermi level, and states are counted down to −12 eV, or −17 for Hf 5d. A shell may have gaps between its marks, so its centre is a mean and needn't be a level. Weight in a distant band can pull a mark far out, and the centre too.", "Densities of states are of both spins, and are converged to about 5%, except beside narrow peaks and in dips. Those at the Fermi level are averaged over about 0.1 eV, so beside a steep edge they take in its tail.", "The rest of the states lies in shells that aren't named, such as most elements' outer s, or in no orbital, as between the atoms. Most metals' empty p shells aren't projected on, so their neighbours' counts and shares take in part of that weight.", "These states are calculated without spin–orbit coupling, which would split Hf 5d.", "The remaining notes are on the crystal's structure and ground state.", "r²SCAN puts the magnetic metals Cr, Fe and Co too low in energy beside many of their compounds, so one that has been made can seem unstable, most of all where that element is among its competing phases.", "r²SCAN can give a metal moments that are too large, or that the real one lacks, and can choose the wrong order."], "values": {"filled_shells": {"Hf 5d": {"electrons_per_atom": 3.1, "centre_eV": -2.0, "lower_mark_eV": -3.8, "upper_mark_eV": -0.5}, "Fe 3d": {"electrons_per_atom": 6.9, "centre_eV": -1.53, "lower_mark_eV": -3.0, "upper_mark_eV": -0.5}}, "states_at_the_fermi_level_per_eV_per_atom": 0.58, "mean_states_per_eV_per_atom_in_ranges_from_the_fermi_level": {"−1.5 to 0 eV": 1.58, "−0.3 to 0 eV": 0.72, "0 to 0.3 eV": 0.57, "0 to 1.5 eV": 0.68}, "shares_at_the_fermi_level_percent": {"Hf 5d": 57, "Fe 3d": 26, "the rest": 17}, "states_at_the_fermi_level_per_eV_per_atom_of_its_element": {"Hf 5d": 0.56, "Fe 3d": 0.37}}, "structure": {"cell": {"a": 3.174, "c": 16.711}, "sites": [["Hf", "1a", 0, 0, 0], ["Hf", "1d", 0.5, 0.5, 0.5], ["Hf", "2g", 0, 0, 0.1853], ["Hf", "2g", 0, 0, 0.37], ["Fe", "2h", 0.5, 0.5, 0.093], ["Fe", "2h", 0.5, 0.5, 0.2795]], "relaxed_in": "r²SCAN", "starting_structure": "a calculated one from the Alexandria database"}, "ground_state": {"method": "r²SCAN", "program": "our DFT code", "energy_above_hull_meV_per_atom": 76, "magnetic_order": "antiferromagnetic"}, "notes_on_the_results": {"notes": ["Within 1.5 eV of the Fermi level the density of states, per eV and atom and averaged over about 0.1 eV, is highest (2.42) at −1.20 eV. It stays above half of that from −2.03 to −0.33 eV, which reaches beyond those 1.5 eV. Within 1.5 eV of the Fermi level it is lowest (0.55) at +0.15 eV."]}, "run_times": {"this_property": ["Our DFT code, r²SCAN single point with density of states (20 atoms, 363 k-points, 1,323-point k-mesh for the density of states, spin-polarised): 4.8 min on 16 vCPUs (Intel Xeon)."]}}